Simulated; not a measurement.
{"formula": "Ti3Zn3O", "space_group": "Fd-3m", "property": "optical response and colour of a metal", "method": {"name": "r²SCAN", "program": "dft", "known_error": "In our tests on 21 metals, its reflectance near 633 nm missed the measured one by 4 percentage points in the median, but by 19 to 28 in copper, TiN and AuAl₂, and in an earlier test by 38 in VN."}, "notes": ["The spectrum is that of independent particles, without local fields or spin–orbit coupling. The free electrons' damping isn't calculated, but taken as 0.1 eV. The transitions between bands are smeared by 0.1 eV, and their lifetimes, which would smooth peaks and dips, are left out.", "A reflectance is a flat surface's at normal incidence, and the colour is that of its mirror reflection in daylight. They and ε are means over polarisations. The film is free-standing and has that mean ε, and the sunlight is AM1.5G. The sphere is far smaller than the wavelength, and a value for a range is a mean over photon energy. The dip is the lowest clear local minimum from 390 to 750 nm, and its place is only rough.", "The lowest plasmon is taken as the first energy at which ε₁ rises through zero with an ε₂ under 2, or under 5 if that zero is sharp. The strongest peak of energy loss can lie far higher. Over 8 eV ε₁ often grazes zero, so the plasmon can be many eV wide, and another zero could have counted. Its energy hasn't been tested against measurement."], "structure": {"origin_choice": 2, "cell": {"a": 11.398}, "sites": [["Ti", "48f", 0.4446, 0.125, 0.125], ["Zn", "16c", 0, 0, 0], ["Zn", "32e", 0.2093, 0.2093, 0.2093], ["O", "16d", 0.5, 0.5, 0.5]], "relaxed_in": "r²SCAN", "starting_structure": "a calculated one from the Alexandria database"}, "values": {"unscreened_plasma_energy_of_free_electrons_eV": 2.13, "lowest_plasmon_eV": 14.7, "interband_onset_eV": null, "reflectance_percent": {"450 nm": 44, "550 nm": 48, "633 nm": 51, "650 nm": 52}, "permittivity_at_633_nm": {"ε1": 1.1, "ε2": 18}, "dip_in_reflectance": {"wavelength_nm": 460, "reflectance_percent": 44}, "interband_ε2": {"0.5 eV": 92, "0.75 eV": 45, "1 eV": 24, "1.25 eV": 22, "1.5 eV": 22, "2 eV": 18, "3 eV": 16, "5 eV": 9.4}, "colour_CIELAB": {"L*": 75, "a*": 1, "b*": 4, "C*": 4}, "sunlight_absorbed_by_an_opaque_piece_percent": 46, "daylight_through_a_10_nm_film_percent": 27, "absorption_of_a_small_sphere_in_water_um2_per_um3": {"400 to 700 nm": 14, "700 to 1350 nm": 5.7}, "mean_interband_ε2_from_800_to_2500_nm": 36}, "ground_state": {"method": "r²SCAN", "program": "dft", "energy_above_hull_meV_per_atom": 0, "magnetic_order": "none"}, "notes_on_the_results": {"notes": ["The DFT code found the electrons' ground state again for the spectrum, with its own PAW datasets, at the structure that an earlier build had relaxed. The spectrum's ε₁ includes, at each photon energy, the part from the empty bands above those that are summed, and from the atoms' cores where their datasets allow that.", "The mean ε₁ first rises through zero at 0.35 eV, but with an ε₂ of 100 that is too damped to count as a plasmon. The lowest zero that is sharp, or has little loss, is the plasmon at 14.70 eV.", "The mean ε₂ of the transitions between bands is already over 1 at 0.3 eV, the lowest energy that is looked at, so no onset is given. A clear window, in which it stays under 1 just above the plasmon, is looked for only where the plasmon lies under 5 eV.", "The absorption of a small sphere of it in water has no strong, clear peak between 0.5 and 5 eV, but rises to 57 μm² per μm³ by 5 eV. The sphere's plasmon needs ε₁ near −3.5 and a small ε₂."]}, "run_times": {"this_property": ["r²SCAN single point with independent-particle optics (28 atoms, 6×6×6 k-mesh, 178 empty bands, k·p interpolation between the k-points): 1.9 min on 16 vCPUs (Intel Xeon)."]}}